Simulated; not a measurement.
{"formula": "CsNaFe2Br8", "space_group": "P-1", "property": "orbital make-up of the electronic states", "method": {"name": "r²SCAN+U+rVV10 (U = 2.5 eV on Fe), with Löwdin's projections of the states", "program": "our DFT code", "known_error": "In our tests on eleven compounds of Cr to Ni, VASP's U, which acts on other orbitals than our DFT code's, gave the d states 1 to 9 points more of the valence edge, in one made the lowest empty state another band's, and moved the d states' centre up by up to 0.4 eV and the anion's p down by up to 0.6 in the five where those were compared, while another choice of orbitals often changes a share by 10 to 60% of itself."}, "notes": ["Our DFT code projects the states on free atoms' orbitals, made orthogonal by Löwdin's method, and our own script averages over energy, so counts and shares are approximate.", "A shell's centre is the mean energy of the middle 80% of its filled states, over all its element's atoms, and its marks are the means around their 10% and 90% points. Its count includes its share of the bonds, so a formally empty shell has one too.", "Energies are from the valence-band top, and states are counted down to −12 eV, or −17 for Cs 5p and Br 4p. A shell may have gaps between its marks, so its centre is a mean and needn't be a level. Weight in a distant band can pull a mark far out, and the centre too.", "The U lowers the filled states of the shell that it acts on and raises the empty ones, so these figures depend on its size.", "The shares of the highest filled and the lowest empty state are means over any states that are degenerate with them. Those within 0.3 eV can differ, since a flatter band nearby can outweigh that state.", "The rest of the states lies in shells that aren't named, such as most elements' outer s, or in no orbital, as between the atoms. Most metals' empty p shells aren't projected on, so their neighbours' counts and shares take in part of that weight.", "The empty d shell of Cs isn't projected on, so the other atoms' shares take in part of that weight.", "These states are calculated without spin–orbit coupling, which would split Br 4p and Cs 5p.", "The remaining notes are on the crystal's structure and ground state.", "In our tests on five chlorides and bromides, the gap in r²SCAN with a U was up to 1.5 eV too narrow.", "r²SCAN+U+rVV10 can choose the wrong magnetic order, or give one to a crystal that really has none."], "structure": {"cell": {"a": 6.621, "b": 6.765, "c": 10.234, "alpha": 80.78, "beta": 78.7, "gamma": 70.58}, "sites": [["Cs", "1a", 0, 0, 0], ["Na", "1b", 0, 0, 0.5], ["Fe", "2i", 0.4249, 0.3989, 0.2879], ["Br", "2i", 0.1956, 0.6937, 0.717], ["Br", "2i", 0.2717, 0.2594, 0.492], ["Br", "2i", 0.2922, 0.771, 0.2781], ["Br", "2i", 0.3701, 0.2856, 0.0958]], "relaxed_in": "r²SCAN+U+rVV10 (U = 2.5 eV on Fe)", "starting_structure": "a calculated one from the Alexandria database"}, "values": {"filled_shells": {"Cs 5p": {"electrons_per_atom": 6.0, "centre_eV": -6.71, "lower_mark_eV": -6.8, "upper_mark_eV": -6.6}, "Fe 3d": {"electrons_per_atom": 5.9, "centre_eV": -5.43, "lower_mark_eV": -6.1, "upper_mark_eV": -1.4}, "Br 4p": {"electrons_per_atom": 5.5, "centre_eV": -1.36, "lower_mark_eV": -2.9, "upper_mark_eV": -0.3}}, "shares_within_0.3_eV_of_the_valence_band_top_percent": {"Br 4p": 95, "Fe 3d": 4, "the rest": 1}, "shares_within_0.3_eV_of_the_conduction_band_bottom_percent": {"Fe 3d": 77, "Br 4p": 20, "the rest": 3}, "shares_of_the_highest_filled_state_percent": {"Br 4p": 94, "Fe 3d": 5, "the rest": 1}, "shares_of_the_lowest_empty_state_percent": {"Fe 3d": 76, "Br 4p": 21, "the rest": 3}}, "ground_state": {"method": "r²SCAN+U+rVV10", "program": "our DFT code", "energy_above_hull_meV_per_atom": 36, "magnetic_order": "antiferromagnetic"}, "notes_on_the_results": {"notes": ["The highest energy at which Cs 5p holds most of the states is −6.67 eV, and the next band begins 0.55 eV above that.", "The remaining notes are on the crystal's structure and ground state.", "The crystal's relaxation began in space group C2/m with 12 atoms in the primitive cell, and didn't keep that symmetry."]}, "run_times": {"this_property": ["Our DFT code, r²SCAN+U+rVV10 single point with density of states (24 atoms, 36 k-points, 270-point k-mesh for the density of states, spin-polarised): 4.5 min on 16 vCPUs (Intel Xeon)."]}}